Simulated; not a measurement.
{"formula": "Rb", "space_group": "Im-3m", "property": "surface energy and work function", "of": {"face": "(1 1 0)", "termination": "Rb, with Rb at 4.06 Å beneath it as cut"}, "method": {"name": "r²SCAN on a slab", "program": "dft", "known_error": "In our r²SCAN tests, work functions were 0.2 eV too low on average and up to 0.7 (37 faces of 16 crystals), and five elements' mean surface energies within 21% of measurement; compounds' are untested."}, "notes": ["The surface stress is rough: in our test on one face of a metal, it went from 0.8 to 1.9 N/m with the mesh and the thickness.", "The cut breaks 8.6 Rb–Rb (4.97 Å) bonds per nm², for the two new faces together.", "The slab is bare and stoichiometric. A learned potential (PET-OMat) chose its cut and starting positions, from which r²SCAN relaxed it. A reconstruction may have been missed, and no other thickness was tried."], "caution": "Some of these results are doubtful; see the notes after them.", "values": {"surface_energy_J_per_m2": 0.093, "work_function_eV": 2.24, "tensile_surface_stress_averaged_over_directions_N_per_m": 0.0, "outer_atoms_move_out_from_slab_middle_A": {"Rb": 0.0}}, "measured": ["The measured work function is 2.16 eV, at 300 K, by Fowler's photoelectric method, on a polycrystal (Alchagirov et al., 2006).", "A measured value depends on the face, and on how clean and flat the surface was.", "Measured on Rb (Im-3m): work function 2.13 eV (approximate, photoelectric threshold).", "Measured on Rb (bcc, Im-3m): work function 2.2 eV.", "Measured on Rb (A2 (bcc), Im-3m): work function 2.13 eV (thermionic emission)."], "structure": {"cell": {"a": 5.744}, "sites": [["Rb", "2a", 0, 0, 0]], "relaxed_in": "r²SCAN", "starting_structure": "a measured one from the Crystallography Open Database", "slab": {"atoms": 4, "thickness_A": 16.2, "surface_cell": {"a": 4.97, "b": 4.97, "gamma": 109.5}}}, "ground_state": {"method": "r²SCAN", "program": "dft", "energy_above_hull_meV_per_atom": 0, "magnetic_order": "none"}, "notes_on_the_results": {"notes": ["The surface energy is so low that long-range dispersion forces, which r²SCAN lacks, may add much to it.", "The atoms of so soft a crystal can stay where the learned potential left them, with forces under the limit, so the outer atoms' moves are unsure.", "The remaining notes are on the crystal's structure and ground state.", "Its volume ends 7% larger than in the measured structure from which it began, which is beyond the usual error."]}, "run_times": {"this_property": ["The learned potential PET-OMat, first guess at the structure, which DFT may not use (1 atom): 12 s on 4 vCPUs (AMD EPYC).", "The learned potential PET-OMat, screening and relaxations of candidate slabs, 3 runs (at most 112 atoms): from 14 s (1 face) to 27 s (7 faces) on 16 vCPUs (AMD EPYC), summing to 58 s.", "r²SCAN relaxation in a fixed cell, 2 runs (cell with vacuum, 2 steps): 11 s (5 atoms, 49 k-points) and 13 s (4 atoms, 64 k-points) on 4 vCPUs (AMD EPYC).", "r²SCAN relaxation in a fixed cell, 3 runs (cell with vacuum): from 8 s (7 atoms, 40 k-points, 2 steps) to 27 s (10 atoms, 28 k-points, 7 steps) on 16 vCPUs (AMD EPYC), summing to 57 s.", "r²SCAN single point, 7 runs: from 14 s (1 atom, 1,936 k-points) to 34 s (2 atoms, 1,232 k-points) on 4 vCPUs (AMD EPYC), summing to 2.4 min.", "r²SCAN single point, 3 runs (cell with vacuum): from 10 s (7 atoms, 77 k-points) to 34 s (14 atoms, 44 k-points) on 16 vCPUs (AMD EPYC), summing to 59 s.", "Together these used 58 vCPU-minutes.", "These runs were for 5 cuts of its faces together."]}}